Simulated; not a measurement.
{"material": "amorphous Si₉₄Ge₆ oxide", "nominal_atomic_percent": {"Ge": 2.0, "O": 66.67, "Si": 31.33}, "how_its_cells_were_made": "The learned potential PET-MAD-S 1.6 cooled 6 melts of about 99 atoms (starting temperature 4200 to 4500 K) at 92 to 99 K/ps, with its pressure corrected to DFT's, to 45% of their starting temperature, and then to 300 K in a few ps. VASP, in r²SCAN+rVV10 without spin, then relaxed each glass's atoms and volume at 0 K. Springs kept the hot anions from pairing. So fast a quench leaves more disorder than a real glass has, and the composition may really crystallise or unmix.", "cell": "Number 6 of 6. One cell's values scatter about the glass's.", "atoms_in_the_cell": {"Ge": 2, "O": 66, "Si": 31}, "structure": {"method": "A learned potential's quench, last relaxed in r²SCAN+rVV10 by our DFT code.", "cubic_cell_side_angstrom": 11.275, "positions_angstrom": {"Ge": [[10.5, 7.79, 3.78], [2.72, 5.21, 0.49]], "O": [[5.98, 4.89, 1.3], [10.54, 8.11, 2.06], [8.09, 6.2, 7.69], [0.02, 9.27, 7.11], [6.72, 0.36, 3.98], [4.32, 7.77, 6.44], [1.07, 8.07, 0.08], [4.37, 9.65, 8.28], [9.02, 7.04, 4.18], [8.02, 3.32, 8.56], [1.09, 2.78, 6.54], [1.7, 8.77, 2.67], [7.14, 8.98, 4.11], [5.99, 4.4, 10.01], [6.17, 3.93, 5.5], [3.58, 3.88, 6.24], [1.34, 10.41, 4.94], [3.08, 6.43, 4.41], [0.4, 10.33, 1.2], [0.22, 0.16, 10.15], [10.21, 1.11, 0.92], [8.19, 2.35, 5.19], [8.53, 5.16, 1.15], [3.36, 9.0, 4.56], [11.0, 0.44, 6.38], [9.34, 0.96, 3.35], [6.78, 6.74, 5.44], [7.67, 2.73, 0.8], [2.86, 7.72, 9.42], [4.7, 8.93, 10.82], [9.39, 10.12, 11.16], [1.74, 7.54, 6.37], [4.13, 6.13, 0.06], [6.41, 8.06, 7.72], [2.82, 2.28, 2.01], [5.76, 10.07, 6.08], [0.42, 7.31, 8.81], [9.72, 3.56, 10.56], [1.52, 5.67, 10.58], [10.49, 6.74, 6.58], [2.49, 10.22, 9.89], [5.05, 1.79, 0.77], [5.47, 3.0, 7.85], [7.6, 4.26, 3.42], [7.23, 0.23, 0.58], [10.01, 3.27, 2.01], [6.9, 6.72, 2.79], [2.69, 1.95, 4.63], [7.11, 9.5, 9.95], [6.46, 1.79, 9.91], [1.63, 0.96, 8.27], [10.41, 9.3, 4.68], [8.87, 4.71, 5.75], [3.32, 3.68, 11.24], [2.75, 11.18, 2.98], [10.17, 4.7, 8.15], [2.1, 5.46, 2.1], [7.07, 8.94, 0.97], [1.62, 4.3, 4.47], [6.44, 6.86, 10.68], [0.57, 1.54, 3.06], [8.33, 10.94, 5.56], [10.49, 2.17, 8.35], [0.47, 6.58, 3.97], [5.48, 5.54, 7.36], [2.63, 1.28, 10.81]], "Si": [[6.58, 1.65, 0.24], [6.9, 10.32, 4.97], [10.39, 1.73, 2.39], [5.21, 8.95, 7.11], [5.62, 5.53, 11.12], [6.49, 3.17, 9.08], [1.81, 5.7, 3.69], [7.45, 7.41, 4.13], [1.78, 0.37, 9.77], [7.79, 10.1, 0.05], [8.2, 0.92, 4.49], [6.67, 6.61, 7.05], [3.49, 2.19, 0.56], [2.18, 1.41, 3.19], [3.63, 9.13, 9.62], [0.62, 8.76, 1.46], [1.46, 7.2, 10.04], [3.08, 7.67, 5.45], [7.71, 3.87, 4.98], [9.61, 3.4, 8.94], [2.28, 9.85, 3.75], [10.67, 11.05, 0.18], [5.12, 4.09, 6.71], [9.02, 3.65, 0.76], [6.24, 8.44, 10.9], [0.37, 7.69, 7.23], [2.26, 3.24, 5.51], [0.39, 1.57, 7.38], [11.25, 10.21, 5.78], [7.27, 5.26, 2.19], [9.42, 5.58, 7.01]]}}, "density": {"method": "The volume that VASP's r²SCAN+rVV10 gave after the learned potential's quench.", "known_error": "It was 4% from the measured density (root mean square) in 45 oxide glasses and dense films.", "g_per_cm3": 2.4}, "thermal_conductivity": {"method": "Calculated by the harmonic theory of Allen and Feldman, in r²SCAN+rVV10 without spin, by our plane-wave PAW DFT code. That relaxed the cell's atoms again at its volume, to 0.003 eV/Å, and found its force constants by perturbation theory, at 500 eV and Γ. They were interpolated to 4×4×4 wavevectors, with the long-ranged forces of the Born charges. A mode's diffusivity sums its couplings to the others by the heat flux, and we gave that sum's delta function a Gaussian's standard deviation of 1.5 meV, which is four spacings of the lower half of the modes. The modes have Bose–Einstein statistics, and the structure is frozen at every temperature. Anharmonicity, the long free paths of sound waves, any electrons' heat and a film's interfaces are left out.", "known_error": "It usually reads low, and it failed its check on films. For about 55 bulk oxide glasses at room temperature, it gave a median 0.8 of the measured value, and 0.65 to 1.1 for eight in ten. About a quarter of those were measured as diffusivities, which we multiplied by our own heat capacities. For 19 oxide and nitride films the median was 0.8 too, but that range was 0.5 to 1.6, and it predicted the changes between one laboratory's films no better than assuming none. In–Zn and In–Ga–Zn oxides read 0.45 to 0.75, and no oxide of Hf or Zr could be checked. Other temperatures are nearly unchecked, and the cold values can be much lower still, as Si₃N₄'s was at 100 K.", "at_300_k_w_per_m_k": 0.986, "along_x_y_and_z_at_300_k_w_per_m_k": [1.0, 0.991, 0.968], "by_temperature_w_per_m_k": {"100 K": 0.489, "150 K": 0.685, "200 K": 0.819, "250 K": 0.915, "300 K": 0.986, "400 K": 1.08, "500 K": 1.15, "600 K": 1.19}}, "dielectric_response": {"method": "Perturbation theory in r²SCAN+rVV10 by our DFT code, on a shifted 2×2×2 mesh, with the ions' part from the harmonic modes at Γ. One soft mode can dominate that part in a cell.", "known_error": "These weren't themselves checked against measurements. In 356 oxide cells both constants were a median 2% above those of a method in VASP, whose static constant erred by about 25% against measured oxides. That one was 1.6 to 1.8 times too high for five of nine films with much La or Zr, and only 0.4 to 0.6 of the four highest measured constants, those of Nb₂O₅, SrTa₂O₆, LaLuO₃ and a bismuth borate.", "electronic_dielectric_constant": 2.23, "static_dielectric_constant": 4.03, "mean_born_charges_e": {"Ge": 3.24, "O": -1.62, "Si": 3.24}}, "run_times": ["r²SCAN+rVV10 relaxation, perturbation theory with a field and Allen–Feldman sums in our DFT code (99 atoms): 488 s on 16 vCPUs (AMD EPYC)."]}